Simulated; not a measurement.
{"formula": "LiCuF4", "space_group": "P2_1/c", "property": "spin–orbit splittings at the band edges", "method": {"name": "r²SCAN with spin–orbit coupling", "program": "dft", "known_error": "In our tests on 11 semiconductors with no atom heavier than tellurium, r²SCAN's split-off energies were typically 5% under the measured ones (in Carrier and Wei, arXiv:cond-mat/0403409), while its gaps are usually too narrow, and its spin splittings have had only one test against measurement (Sakano et al., arXiv:1205.3005)."}, "notes": ["The bands, and so the gap, were made self-consistent with spin–orbit coupling, with no atom moved.", "The crystal has an inversion, which with time reversal keeps every level twofold, so no band's spins are split.", "Coordinates of k are in the reciprocal axes of the conventional cell.", "The remaining notes are on the crystal's structure and ground state.", "In our tests on oxides and fluorides of Cu or Ag that is beyond divalent, the gap in r²SCAN was typically 45 to 65% narrower than HSE06's, which may itself be too wide."], "values": {"r²SCAN_gap_without_the_coupling_eV": 1.07, "r²SCAN_gap_with_the_coupling_eV": 1.07, "valence_top_at": "Γ", "conduction_bottom_at": "near k = (0.13, 0, 0.42)", "valence_spin_splitting_meV": 0, "valence_spin_splitting_coefficient_α_eV_Å": 0, "conduction_spin_splitting_meV": 0, "conduction_spin_splitting_coefficient_α_eV_Å": 0}, "structure": {"cell": {"a": 5.562, "b": 4.719, "c": 5.785, "beta": 119.79}, "sites": [["Li", "2a", 0, 0, 0], ["Cu", "2d", 0.5, 0, 0.5], ["F", "4e", 0.1835, 0.1906, 0.3619], ["F", "4e", 0.3458, 0.7085, 0.7063]], "relaxed_in": "r²SCAN", "starting_structure": "a calculated one from the Materials Project"}, "ground_state": {"method": "r²SCAN", "program": "dft", "energy_above_hull_meV_per_atom": 56, "magnetic_order": "none"}, "notes_on_the_results": {"notes": ["Without the coupling, neither edge is a threefold level that lies clear of the other bands, so no split-off energy is given.", "The remaining notes are on the crystal's structure and ground state.", "The crystal lies 56 meV per atom above another structure of this formula, one from the Materials Project in space group P2_1/c too but with its atoms arranged differently."]}, "run_times": {"this_property": ["r²SCAN+SOC single point with band energies (12 atoms, 64 k-points, with a search for the band edges over many further k-points): 4 s on 16 vCPUs (AMD EPYC)."]}}